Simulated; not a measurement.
{"material": "perovskite SrTiO₃ with 1 Ba for Sr in 4 formula units, as a (001) film clamped to the lattice of SrMoO₃", "wanted": "its permittivity, soft modes and gap, as a capacitor's dielectric", "series": ["perovskite SrTiO₃ with n times 1 Ba for Sr, with its cations in a quasi-random order, as a (001) film clamped to the lattice of SrMoO₃: the share changes", "perovskite SrTiO₃ with 1 Ba for Sr in 4 formula units, as a (001) film clamped to the lattice of an electrode: the electrode changes", "perovskite SrTiO₃ with n times 1 Ba for Sr, in the lowest arrangement found, as a (001) film clamped to the lattice of SrMoO₃: the share changes"], "method": "Plane-wave PAW DFT in VASP 6.6.1 (a patched build, r10), at 0 K and without spin, in a neutral periodic cell, Sr₃BaTi₄O₁₂. It has a cutoff of 600 eV, mostly the GW potentials, a correction for Pulay stress, and 16 k-points, moved a quarter of a step off Γ. The learned potential PET-MAD searched for distortions from 33 shaken starts, and PBEsol relaxed its lowest minimum. Each functional relaxed the atoms and the lattice itself, and went on downhill wherever a vibration at Γ was unstable, alone or with a strain, whose stiffness was taken from the learned potential. So only distortions with this cell's period were tried. The film is a bulk cell with no surfaces, which can stretch and shear out of its plane. Its strain is counted from the stress-free cell's lattice in the same functional, made cubic at its own volume, and is positive in tension. The electrode gives only its lattice, which is relaxed in that functional without spin. The misfit is between the two crystals' lattices, each averaged to its ideal phase's symmetry. Force constants are by central differences: along all 57 directions in PBEsol, and along the soft and polar ones (12 in r²SCAN+rVV10 and 12 in the LDA) in the others, with PBEsol's between the rest. Optical permittivities and Born charges are by perturbation theory, which VASP doesn't have for meta-GGAs. So each permittivity that is labelled r²SCAN+rVV10 has that functional's structure and forces, but PBEsol's optical part and Born charges on that structure. For fields of 1 MV/cm, the atoms are relaxed at fixed strain under the field's forces on their zero-field Born charges, with the symmetry that the field leaves. Gaps are on a finer mesh through Γ. A hybrid's is for the r²SCAN+rVV10 structure, as PBEsol's gap there plus the hybrid's change from it on a coarse mesh. The dielectric-dependent hybrid is PBE0 with its share of exact exchange set to 1 over PBEsol's mean optical permittivity there.", "definitions": "Permittivities are relative and at fixed strain, for one domain with classical ions at 0 K, and have no part from moving walls, hopping defects or carriers. a, b and c are the conventional axes of the ideal perovskite structure, as this cell deforms them. Where it shears them, values along a, b and c are along the three perpendicular directions that lie nearest to them. A mean is a third of the trace. A numerical range is for every force constant being 0.1 eV/Å² stiffer or softer, and a permittivity is given as over a value where a direction that carries a dipole is too flat to resolve. The permittivity between two fields is the change in electric displacement over the change in field, each applied to the relaxed cell. An axis's soft mode is the lowest transverse vibration that gives at least a tenth of the ions' permittivity along it, or else the one that gives most. Where several give about a tenth, a slight change in the forces can change which that is. Even with no strain, a film's plane can split equal vibrations, and so their share. A negative frequency is an imaginary one. A polar distortion is one that allows a polarisation which the ions on their ideal sites wouldn't, and may be only a dopant's off-centring. Shifts are from the nearest ideal sites, less the anions' mean shift. Their polarisation has no part from the electrons, and includes that of the atoms that move around a dopant or vacancy, which isn't ferroelectricity. Space groups hold within 0.012 Å, and coordinations are Hoppe's effective ones. A cell's framework is the bonds of the cations on Ti's sites, up to 1.3 times each one's mean length. The cell counts as its phase while it keeps most of the ideal framework's bonds, gains few others, and keeps roughly its shape, so it may be tilted, distorted, or rebuilt around a dopant.", "known_errors": ["Against measurements, where the first method is judged by marks that were set beforehand. In these checks alone, a cell with any polar distortion counts as having a 1/ε of 0, since none of the measured crystals is ferroelectric.", "1/ε of titanates and KTaO₃ at room temperature, in r²SCAN+rVV10, PBEsol and the LDA: 5 values are off by a mean 46%, 61% and 32%, or with signs −43%, −61% and −12% (mark 20%). That misses. Scored again afterwards, with each polar cell's own permittivity: 5 values are off by a mean 36%, 42% and 32%, or with signs −33%, −41% and −12%.", "1/ε of rutile, titanates and BaZrO₃ under 50 K, in r²SCAN+rVV10, PBEsol and the LDA: 6 values are off by a mean 32%, 49% and 31%, or with signs −27%, −49% and −2.7% (mark 20%). That misses.", "1/ε between undoped oxides or their axes, in r²SCAN+rVV10, PBEsol and the LDA: 20 changes are off by 23%, 24% and 26% of their mean size (mark 50%); the sign is right in 20, 20 and 20 of 20 (mark 80%). That passes. Scored again afterwards, with each polar cell's own permittivity: 20 changes are off by 24%, 26% and 26% of their mean size; the sign is right in 20, 19 and 20 of 20.", "1/ε with doping or alloying, in rutile, perovskites and MgO, where Al in rutile has only a sign, in r²SCAN+rVV10, PBEsol and the LDA: 7 changes are off by 132%, 122% and 136% of their mean size (mark 50%); the sign is right in 8, 5 and 7 of 10 (mark 80%). That misses. Scored again afterwards, with each polar cell's own permittivity: 7 changes are off by 62%, 72% and 63% of their mean size; the sign is right in 8, 6 and 7 of 10.", "Whether a crystal, alloy or strained film is ferroelectric when cold, in r²SCAN+rVV10, PBEsol and the LDA: it's right in 17, 15 and 17 of 19 (mark 80%). That passes.", "Anatase's soft mode under strain, with no measurement on strained rutile, in r²SCAN+rVV10, PBEsol and the LDA: 3 changes are off by 113%, 121% and 62% of their mean size (mark 50%); the sign is right in 3, 3 and 3 of 3 (mark 100%). That misses.", "SrTiO₃'s permittivity between ±1 MV/cm at room temperature, from a fit that is probably extrapolated, and which of two directions in rutile a field lowers more, in r²SCAN+rVV10, PBEsol and the LDA: 1 value is off by 39%, 54% and 17%, or with signs 39%, 54% and 17% (mark 30%); the sign is right in 1, 1 and 1 of 1 (mark 100%). That misses.", "Undoped oxides' soft modes at room temperature, in r²SCAN+rVV10, PBEsol and the LDA: 11 values are off by a mean 17%, 27% and 15%, or with signs −14%, −27% and −9% (mark 15%). That misses.", "Lattice constants from rutile to RuO₂, IrO₂ and SnO₂, in r²SCAN+rVV10, PBEsol and the LDA: 6 changes are off by 10%, 17% and 16% of their mean size (mark 20%); the sign is right in 6, 6 and 6 of 6 (mark 100%). That passes.", "Undoped oxides' lattice constants at room temperature, in r²SCAN+rVV10, PBEsol and the LDA: 12 values are off by a mean 0.2%, 0.3% and 1.2%, or with signs −0.2%, −0.3% and −1.2% (mark 0.5%). That passes.", "Undoped oxides' optical permittivity, which for the first method is PBEsol's on its structure, in r²SCAN+rVV10, PBEsol and the LDA: 7 values are off by a mean 15%, 16% and 15%, or with signs 15%, 16% and 15% (mark 10%). That misses.", "Undoped oxides' gaps, mostly optical ones, in HSE06, the dielectric-dependent hybrid, r²SCAN+rVV10, PBEsol and the LDA: 18 values are off by a mean 8%, 6%, 29%, 42% and 40%, or with signs −2.6%, 3.0%, −29%, −42% and −40% (mark 10%); 11 changes are off by 38%, 20%, 38%, 48% and 43% of their mean size (mark 50%); the sign is right in 10, 11, 10, 9 and 10 of 11 (mark 80%). That passes.", "Undoped SrTiO₃ is slightly ferroelectric here in r²SCAN+rVV10 and PBEsol, but not in the LDA, so a change that undoes this can raise its permittivity. The real crystal isn't polar even when cold, because of its ions' quantum motion, which is left out here.", "A ferroelectric cell's permittivity is that of one frozen domain. So a dopant or strain that makes it more polar can lower it here, and yet raise it at room temperature, by bringing the Curie point nearer. No such permittivity has a check against measurements.", "A finer k-mesh moved a soft mode's force constant by up to 0.1 eV/Å² in rutile, anatase and SrTiO₃, which is about 3% of a permittivity of 100, and 30% of one of 1,000. Equivalent axes can differ by as much. Four cases were repeated whole on finer meshes, which moved their gaps by under 1%.", "In the first 63 repeats in Quantum ESPRESSO, with other potentials, PBEsol's 1/ε differed by a median 3%. Soft crystals differed more: KTaO₃'s permittivity was about 330 here and 2,500 there, and BaO's 109 and 75.", "A doped cell is one arrangement, and not an average over them. So the arrangement, and the cell's shape, can decide the sign of a change, and of a trend with the share.", "The learned potential slightly favours polar forms. Of the first 135 cells that were searched again from another seed, two ended lower, by 1 and 4 meV per formula unit. "], "doubts": ["Some of these results are doubtful; see the notes after them."], "static_permittivity_normal_to_the_film": {"r²SCAN+rVV10": 238, "PBEsol": 291, "LDA": 172}, "static_permittivity_along_a_b_c": {"r²SCAN+rVV10": [79.1, 79.1, 238], "PBEsol": [83.5, 83.5, 291], "LDA": [109, 116, 172]}, "mean_static_permittivity": {"r²SCAN+rVV10": 132, "PBEsol": 153, "LDA": 132}, "principal_static_permittivities": {"r²SCAN+rVV10": [53.8, 104, 238], "PBEsol": [55.8, 111, 291], "LDA": [75.3, 150, 172]}, "optical_permittivity_along_a_b_c": {"PBEsol on the r²SCAN+rVV10 structure": [5.92, 5.92, 6.27], "PBEsol": [5.91, 5.91, 6.25], "LDA": [6.06, 6.06, 6.35]}, "normal to the film": {"static_permittivity's_numerical_range": {"r²SCAN+rVV10": [219, 260], "PBEsol": [262, 328], "LDA": [162, 185]}, "permittivity_between_fields_of_±1_MV_per_cm": {"r²SCAN+rVV10": 159, "PBEsol": 173, "LDA": 141}, "polarisation_gained_in_each_field_uC_per_cm2": {"r²SCAN+rVV10": [13.95, 13.95], "PBEsol": [15.25, 15.25], "LDA": [12.39, 12.39]}, "energy_stored_in_each_field_J_per_cm3": {"r²SCAN+rVV10": [5.81, 5.81], "PBEsol": [6.04, 6.04], "LDA": [5.63, 5.63]}}, "soft_mode_along_a_b_c_per_cm": {"r²SCAN+rVV10": [119, 119, 97], "PBEsol": [95, 95, 85], "LDA": [102, 102, 98]}, "its_share_of_the_ions'_permittivity": {"r²SCAN+rVV10": [0.19, 0.19, 0.67], "PBEsol": [0.11, 0.11, 0.76], "LDA": [0.19, 0.13, 0.24]}, "the_cell's_lowest_and_highest_optical_vibration_per_cm": {"PBEsol": [19, 809]}, "gap_eV": {"r²SCAN+rVV10": 2.44, "PBEsol": 2.04, "LDA": 1.98, "HSE06": 3.55, "dielectric-dependent hybrid": 3.53}, "dielectric-dependent_hybrid's_share_of_exact_exchange": 0.166, "space_group": {"r²SCAN+rVV10": "Pmm2, with a polar distortion", "PBEsol": "Pmm2, with a polar distortion", "LDA": "Pm, with a polar distortion"}, "a_b_c_A": {"r²SCAN+rVV10": [3.961, 3.961, 3.893], "PBEsol": [3.951, 3.951, 3.887], "LDA": [3.919, 3.919, 3.85]}, "angles_deg": {"r²SCAN+rVV10": [90.0, 90.0, 90.0], "PBEsol": [90.0, 90.0, 90.0], "LDA": [90.0, 90.0, 90.0]}, "volume_per_formula_unit_A3": {"r²SCAN+rVV10": 61.09, "PBEsol": 60.69, "LDA": 59.13}, "mean_polar_shift_of_Ti_along_a_b_c_A": {"r²SCAN+rVV10": [-0.096, 0.096, 0.0], "PBEsol": [-0.099, 0.099, 0.0], "LDA": [-0.083, 0.082, 0.0]}, "polarisation_of_the_ions'_shifts_by_formal_charges_uC_per_cm2": {"r²SCAN+rVV10": 19.6, "PBEsol": 20.7, "LDA": 17.8}, "mean_angle_at_the_anions_that_join_octahedra_deg": {"r²SCAN+rVV10": 173.8, "PBEsol": 173.6, "LDA": 173.8}, "saddles_that_it_left": {"LDA": ["Pmm2, with a vibration of 30i per cm, for a gain of 0.12 meV per formula unit"]}, "as_a_film": {"normal_along_a_b_c": [0.0, 0.0, 1.0], "electrode's_a_A": {"r²SCAN+rVV10": [3.961], "PBEsol": [3.951], "LDA": [3.919]}, "strain_of_a_that_sets_the_plane_percent": {"r²SCAN+rVV10": [0.94], "PBEsol": [0.85], "LDA": [1.03]}, "mean_stress_in_the_plane_GPa": {"r²SCAN+rVV10": 1.9, "PBEsol": 1.6, "LDA": 2.7}, "energy_over_the_stress-free_cell_meV_per_formula_unit": {"r²SCAN+rVV10": 6.4, "PBEsol": 4.5, "LDA": 10.3}}, "what_explains_them_in_r²SCAN+rVV10": {"by_element": {"Ba": {"mean_bond_A": 2.806, "shortest_bond_A": 2.741, "coordination": 11.9, "largest_shift_A": 0.08, "mean_PBEsol_born_charge_along_a_b_c_e": [2.77, 2.77, 2.71]}, "Sr": {"mean_bond_A": 2.769, "shortest_bond_A": 2.677, "coordination": 11.8, "largest_shift_A": 0.11, "mean_PBEsol_born_charge_along_a_b_c_e": [2.59, 2.59, 2.56]}, "Ti": {"mean_bond_A": 1.949, "shortest_bond_A": 1.878, "coordination": 5.6, "largest_shift_A": 0.14, "mean_PBEsol_born_charge_along_a_b_c_e": [6.46, 6.46, 7.15]}, "O": {"largest_shift_A": 0.04, "mean_PBEsol_born_charge_along_a_b_c_e": [-3.03, -3.03, -3.25]}}, "framework's_bonds": {"ideal": 24, "lost": 0, "new": 0}, "valence_edge": {"over_the_mean_potential_at_the_oxygen_cores_eV": 122.21, "elements'_shares": {"O": 0.99}}, "conduction_edge": {"over_the_mean_potential_at_the_oxygen_cores_eV": 124.65, "elements'_shares": {"Ti": 0.93, "O": 0.05}}}, "changes": {"from": "perovskite SrTiO₃ with 1 Ba for Sr in 4 formula units, as a (001) film at 0% biaxial strain", "1000 over the static permittivity normal to the film": {"r²SCAN+rVV10": 0.2, "PBEsol": -1.4, "LDA": 4.0, "methods_agree_on_the_sign": "no"}, "1000 over the mean static permittivity": {"r²SCAN+rVV10": 3.0, "PBEsol": 1.2, "LDA": 5.4, "methods_agree_on_the_sign": "yes"}, "the permittivity between fields of ±1 MV/cm normal to the film": {"r²SCAN+rVV10": -94.0, "PBEsol": -94.0, "LDA": -95.0, "methods_agree_on_the_sign": "yes"}, "the gap, in eV": {"r²SCAN+rVV10": 0.04, "PBEsol": 0.01, "LDA": 0.08, "HSE06": 0.04, "dielectric-dependent hybrid": 0.08, "methods_agree_on_the_sign": "too close to tell"}}, "r²SCAN+rVV10_structure": {"cell_A": [[3.961, 3.961, 0.0], [3.961, -3.961, 0.0], [0.0, 0.0, -7.787]], "fractional_positions": {"Ba": "0.0000 0.9949 0.5000", "Sr": "0.0000 0.9891 0.0000; 0.5000 0.4881 0.5000; 0.5000 0.4889 0.0000", "Ti": "0.0000 0.4847 0.7525; 0.0000 0.4847 0.2475; 0.5000 0.9837 0.7525; 0.5000 0.9837 0.2475", "O": "0.0000 0.5055 0.5000; 0.0000 0.5113 0.0000; 0.2499 0.2600 0.7542; 0.5000 0.0101 0.5000; 0.2499 0.2600 0.2458; 0.5000 0.0110 0.0000; 0.2539 0.7560 0.7545; 0.2539 0.7560 0.2455; 0.7501 0.2600 0.7542; 0.7461 0.7560 0.7545; 0.7501 0.2600 0.2458; 0.7461 0.7560 0.2455"}}, "notes_on_the_results": {"doubts": ["The dopants have one of several orientations to the film, the same at every strain. In the stress-free cell, PBEsol's permittivity is 383 normal to this plane, and 145 to 383 over the planes that are equivalent without dopants or distortions.", "In r²SCAN+rVV10, PBEsol and the LDA the cell is polar, so its permittivity may be a frozen ferroelectric's, and far from that at room temperature.", "In PBEsol a vibration is so flat that the space group, and the directions of any tilts or polarisation, aren't settled."]}, "run_times": ["a search with the learned potential PET-MAD, 3 runs (20 atoms): 78 to 141 s each on 16 vCPUs (AMD EPYC, Intel Xeon).", "PBEsol relaxation in VASP, 5 runs (20 atoms): 186 to 813 s each on 16 vCPUs (AMD EPYC, Intel Xeon).", "PBEsol forces on displaced atoms in VASP, 7 runs (20 atoms): 679 to 1,272 s each on 16 vCPUs (AMD EPYC, Intel Xeon).", "r²SCAN+rVV10 relaxation in VASP, 3 runs (20 atoms): 822 to 2,019 s each on 16 vCPUs (AMD EPYC, Intel Xeon).", "PBEsol permittivity and Born charges by perturbation theory in VASP, 3 runs (20 atoms): 741 to 1,253 s each on 16 vCPUs (AMD EPYC, Intel Xeon).", "r²SCAN+rVV10 forces on displaced atoms in VASP, 8 runs (20 atoms): 510 to 795 s each on 16 vCPUs (AMD EPYC, Intel Xeon).", "r²SCAN+rVV10 relaxation under constant forces in VASP (20 atoms): 1,202 s on 16 vCPUs (AMD EPYC).", "r²SCAN+rVV10 levels on a fine mesh in VASP (20 atoms): 548 s on 16 vCPUs (AMD EPYC).", "PBEsol relaxation under constant forces in VASP (20 atoms): 333 s on 16 vCPUs (AMD EPYC).", "PBEsol levels on a fine mesh in VASP, 3 runs (20 atoms): 117 to 245 s each on 16 vCPUs (AMD EPYC, Intel Xeon).", "LDA relaxation in VASP, 4 runs (20 atoms): 183 to 934 s each on 16 vCPUs (AMD EPYC, Intel Xeon).", "LDA forces on displaced atoms in VASP, 4 runs (20 atoms): 143 to 958 s each on 16 vCPUs (AMD EPYC, Intel Xeon).", "LDA permittivity and Born charges by perturbation theory in VASP (20 atoms): 702 s on 16 vCPUs (AMD EPYC).", "LDA relaxation under constant forces in VASP (20 atoms): 221 s on 16 vCPUs (AMD EPYC).", "LDA levels on a fine mesh in VASP (20 atoms): 196 s on 16 vCPUs (AMD EPYC).", "HSE06 single point in VASP, 2 runs (20 atoms): 304 to 311 s each on 32 vCPUs (AMD EPYC, Intel Xeon).", "dielectric-dependent hybrid single point in VASP (20 atoms): 343 s on 32 vCPUs (AMD EPYC)."]}